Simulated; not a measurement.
{"formula": "Ti2MnCu", "space_group": "Fm-3m", "property": "optical response and colour of a metal", "method": {"name": "r²SCAN", "program": "dft", "known_error": "In our tests on 21 metals, its reflectance near 633 nm missed the measured one by 4 percentage points in the median, but by 19 to 28 in copper, TiN and AuAl₂, and in an earlier test by 38 in VN."}, "notes": ["The spectrum is that of independent particles, without local fields or spin–orbit coupling. The free electrons' damping isn't calculated, but taken as 0.1 eV. The transitions between bands are smeared by 0.1 eV, and their lifetimes, which would smooth peaks and dips, are left out.", "A reflectance is a flat surface's at normal incidence, and the colour is that of its mirror reflection in daylight. They and ε are means over polarisations. The film is free-standing and has that mean ε, and the sunlight is AM1.5G. The sphere is far smaller than the wavelength, and a value for a range is a mean over photon energy. The dip is the lowest clear local minimum from 390 to 750 nm, and its place is only rough.", "r²SCAN puts the filled d bands of Cu too high, so any transitions from them begin too low, in a true metal by some tenths of an eV.", "The lowest plasmon is taken as the first energy at which ε₁ rises through zero with an ε₂ under 2, or under 5 if that zero is sharp. The strongest peak of energy loss can lie far higher. Over 8 eV ε₁ often grazes zero, so the plasmon can be many eV wide, and another zero could have counted. Its energy hasn't been tested against measurement."], "structure": {"cell": {"a": 6.007}, "sites": [["Ti", "8c", 0.25, 0.25, 0.25], ["Mn", "4a", 0, 0, 0], ["Cu", "4b", 0.5, 0.5, 0.5]], "relaxed_in": "r²SCAN", "starting_structure": "a calculated one from the Alexandria database"}, "values": {"unscreened_plasma_energy_of_free_electrons_eV": 4.37, "lowest_plasmon_eV": 8.61, "interband_onset_eV": null, "reflectance_percent": {"450 nm": 53, "550 nm": 51, "633 nm": 55, "650 nm": 56}, "permittivity_at_633_nm": {"ε1": -1.4, "ε2": 20}, "dip_in_reflectance": {"wavelength_nm": 490, "reflectance_percent": 47}, "interband_ε2": {"0.5 eV": 44, "0.75 eV": 40, "1 eV": 37, "1.25 eV": 39, "1.5 eV": 34, "2 eV": 19, "3 eV": 26, "5 eV": 9.8}, "plasmonic_quality_−ε1/ε2_at_633_nm": 0.07, "colour_CIELAB": {"L*": 76, "a*": 4, "b*": -2, "C*": 4}, "sunlight_absorbed_by_an_opaque_piece_percent": 41, "daylight_through_a_10_nm_film_percent": 23, "absorption_of_a_small_sphere_in_water_um2_per_um3": {"400 to 700 nm": 11, "700 to 1350 nm": 4.0}, "mean_interband_ε2_from_800_to_2500_nm": 39}, "ground_state": {"method": "r²SCAN", "program": "dft", "energy_above_hull_meV_per_atom": 73, "magnetic_order": "none"}, "notes_on_the_results": {"notes": ["The mean ε₁ first rises through zero at 0.85 eV, but with an ε₂ of 36 that is too damped to count as a plasmon. The lowest zero that is sharp, or has little loss, is the plasmon at 8.61 eV.", "Up to 8 eV, the mean ε₂ of the transitions between bands has a local peak of 27 at 2.9 eV. It is already over 1 at 0.3 eV, the lowest energy that is looked at, so no onset is given. A clear window, in which it stays under 1 just above the plasmon, is looked for only where the plasmon lies under 5 eV.", "Between 0.5 and 5 eV, a small sphere of it in water absorbs with its most prominent peak at 2.44 eV, where its cross-section for each volume is 13 μm² per μm³ and ε is 3.9 + 18i. By 5 eV that cross-section has risen further, to 55. The sphere's plasmon needs ε₁ near −3.5 and a small ε₂.", "The remaining notes are on the crystal's structure and ground state.", "Another structure of this formula, one from OQMD in space group P4/mmm, lies 58 meV per atom below the crystal."]}, "run_times": {"this_property": ["r²SCAN single point with independent-particle optics (4 atoms, 10×10×10 k-mesh, 63 bands, k·p interpolation between the k-points): 32 s on 4 vCPUs (Intel Xeon)."]}}